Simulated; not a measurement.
{"formula": "Y4Ru2Rh", "space_group": "R-3m", "property": "plasma frequency and Fermi velocity", "method": {"name": "r²SCAN", "program": "The DFT code and BoltzTraP2 26.3.1", "known_error": "In our tests on 28 metals, its plasma frequencies missed the measured ones by 13% in the median and were mostly too high, most of all in the magnets Fe and FeSn, at 1.7 and 2.6 times the measured."}, "notes": ["BoltzTraP2 interpolated the bands from 144 irreducible k-points. The sums over the Fermi surface are at 300 K, without spin–orbit coupling. The plasma frequency is Drude's, unscreened. All electrons are taken to have one mean free path λ, which isn't calculated. Correlations that make electrons heavier are left out."], "structure": {"cell": {"a": 4.802, "c": 23.366}, "sites": [["Y", "6c", 0, 0, 0.1258], ["Y", "6c", 0, 0, 0.3768], ["Ru", "6c", 0, 0, 0.2518], ["Rh", "3a", 0, 0, 0]], "relaxed_in": "r²SCAN", "starting_structure": "a calculated one from the Alexandria database"}, "values": {"plasma_frequency_eV": 3.85, "rms_fermi_velocity_1e5_m_per_s": 4.51, "resistivity_times_mean_free_path_1e-16_ohm_m2": 15.8, "lowest_plasma_frequency_eV": 3.79, "highest_plasma_frequency_eV": 3.96, "resistivity_times_mean_free_path_along_best_axis_1e-16_ohm_m2": 14.2, "resistivity_times_mean_free_path_along_worst_axis_1e-16_ohm_m2": 16.8}, "ground_state": {"method": "r²SCAN", "program": "dft", "energy_above_hull_meV_per_atom": 73, "magnetic_order": "none"}, "notes_on_the_results": {"notes": ["The plasma frequency is 3.79 eV in the ab plane and 3.96 along c, with a root mean square of 3.85. On their own k-mesh, these sums have 0.62 states per eV and atom at the Fermi level.", "The resistivity times λ is 16.8 × 10⁻¹⁶ Ω m² in the ab plane and 14.2 along c, with a harmonic mean of 15.8."]}, "run_times": {"this_property": ["r²SCAN single point with band energies, 2 runs (7 atoms, 256 k-points): 13 s (bands at 58 k-points) and 21 s (bands at 144 k-points) on 4 vCPUs.", "r²SCAN single point with band energies (7 atoms, 256 k-points, bands at 320 k-points): 11 s on 16 vCPUs (AMD EPYC).", "BoltzTraP2, band interpolation and Boltzmann transport, 2 runs (7 atoms, 5 bands): 4 s (58 irreducible k-points) and 5 s (144 irreducible k-points) on 4 vCPUs (AMD EPYC).", "Together these used 5.8 vCPU-minutes."]}}